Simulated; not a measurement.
{"formula": "BaAlTaO5", "space_group": "C2/c", "property": "electric field gradients and quadrupole couplings", "method": {"name": "r²SCAN", "program": "dft", "known_error": "In our tests on 74 crystals, 83 quadrupole couplings of various elements lay typically 10% from the measured ones, and within 25% four times in five, though small ones can be far off."}, "notes": ["The gradients are for atoms at rest. Vzz is the tensor's principal value of largest size. A coupling is the size of eQVzz/h, for the isotope's tabulated quadrupole moment Q (Stone, IAEA, INDC(NDS)-0833, 2021). A site's number counts its element's sites in the structure's order.", "Spin–orbit coupling is left out, which can move the gradients at and beside Ta. In our tests it moved some heavy elements' by next to nothing, and Bi's in Bi₂Se₃ by over half.", "The remaining notes are on the crystal's structure and ground state.", "In a wide-gap oxide of Ti, V, Nb, Ta, Mo or W, the gap in r²SCAN is typically 0 to 15% below the measured edge of absorption, by our tests."], "structure": {"cell": {"a": 7.047, "b": 9.353, "c": 7.521, "beta": 114.51}, "sites": [["Ba", "4e", 0, 0.3323, 0.25], ["Al", "4e", 0, 0.6897, 0.25], ["Ta", "4a", 0, 0, 0], ["O", "4e", 0, 0.056, 0.25], ["O", "8f", 0.0854, 0.1986, 0.6051], ["O", "8f", 0.2043, 0.4282, 0.8985]], "relaxed_in": "r²SCAN", "starting_structure": "a calculated one from the Alexandria database"}, "values": {"sites": {"Ba": {"Vzz_1e21_V_per_m2": 19.2, "asymmetry": 0.33, "isotope": "137Ba", "quadrupole_coupling_size_MHz": 110, "highest_NQR_line_MHz": 55.9}, "Al": {"Vzz_1e21_V_per_m2": -0.65, "asymmetry": 0.58, "Vzz_axis": "along b", "isotope": "27Al", "quadrupole_coupling_size_MHz": 2.3, "highest_NQR_line_MHz": 0.652}, "Ta": {"Vzz_1e21_V_per_m2": 19.8, "asymmetry": 0.7, "isotope": "181Ta", "quadrupole_coupling_size_MHz": 1519, "highest_NQR_line_MHz": 309}, "O1": {"Vzz_1e21_V_per_m2": 1.6, "asymmetry": 0.2, "isotope": "17O", "quadrupole_coupling_size_MHz": 0.989, "highest_NQR_line_MHz": 0.294}, "O2": {"Vzz_1e21_V_per_m2": 3.64, "asymmetry": 0.26, "isotope": "17O", "quadrupole_coupling_size_MHz": 2.26, "highest_NQR_line_MHz": 0.667}, "O3": {"Vzz_1e21_V_per_m2": 3.86, "asymmetry": 0.19, "isotope": "17O", "quadrupole_coupling_size_MHz": 2.39, "highest_NQR_line_MHz": 0.712}}}, "ground_state": {"method": "r²SCAN", "program": "dft", "energy_above_hull_meV_per_atom": 39, "magnetic_order": "none"}, "notes_on_the_results": {"notes": ["By Löwdin's projections, Al's p orbital along the axis of Vzz holds 0.42 electrons, and the two across it 0.41 each on average. These counts move charge from anions to cations, so they compare only between sites with like neighbours, and to about 0.03 electron. In our tests an imbalance of under 0.2 electron followed the gradient poorly."]}, "run_times": {"this_property": ["r²SCAN single point with electric field gradients (16 atoms, 180 k-points): 7 s on 16 vCPUs (AMD EPYC).", "r²SCAN single point (16 atoms, 180 k-points): 12 s on 16 vCPUs (AMD EPYC).", "Together these used 5.1 vCPU-minutes."]}}